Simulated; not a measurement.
{"series": "Core levels after a step on α-cristobalite SiO₂(101) with 4.9 single silanols per nm²: first MEt₃ binds at O–H and loses Et as C₂H₆; and in this step O₃ enters a C–H bond of the grafted group's Et", "what_changes": "the central atom M", "about": "These values are gathered from the members' own records, and the series may have further members that aren't given here. A pair of members is compared in the methods that have both. The methods disagree on it if two put it in opposite orders, each by more than any stated margin, and it's otherwise too close to tell if one is within that margin. Signs are counted likewise. A percentage is null where the mean size is within the margin. Agreement between methods doesn't show that they're right.", "quantities": [{"quantity": "O 1s binding energy from the clean face's vacuum level, in eV", "methods_and_checks": ["Plane-wave PAW DFT in VASP 6.6.1, as the difference of total energies with and without a core hole, corrected on a surface for the hole's periodic images. Each functional takes the same structure, which r²SCAN+rVV10 in our DFT code relaxed, mostly from a learned potential's proposal. Each element's binding energies are tied to one measured line, so the functionals' agreement on their size shows little, and it's their changes between members that test them. The runs have a frozen core, and on our test molecules r²SCAN's 2p shifts of Al, Si, P and S were on average 6 to 7% larger than all-electron PySCF's, by up to 0.6 eV, and some metals' were off by as large a share or more. A small shift whose initial- and final-state parts nearly cancel can be off by a larger one. A member with unlike atoms of an element gives the sort that its note names. Unless the quantity names an element, that atom can be of another element from one member to the next, as the one that binds comes first. Outside metals each face has its own zero, its vacuum level, so a change of binding energy between faces includes that of their potentials, and spectra wouldn't show it as it stands. Members can differ in their site and coverage, and their own records have the known errors."], "members": [{"member": "Al", "note": "1s of O in C4H10AlO3, bonded to H and O; its own record has a doubt; its sort is unchecked against measurements. Its energy was slow to settle, probably as electrons drifted into a level that the hole pulls down, so every functional's value may include some or all of that transfer.", "HSE06": 539.1, "PBEsol": 538.87}, {"member": "Ga", "note": "1s of O in C4H10GaO3, bonded to H and O; its own record has a doubt; its sort is unchecked against measurements. Its energy was slow to settle, probably as electrons drifted into a level that the hole pulls down, so every functional's value may include some or all of that transfer.", "HSE06": 538.83, "PBEsol": 538.57}]}, {"quantity": "C 1s binding energy from the clean face's vacuum level, in eV", "methods_and_checks": ["Plane-wave PAW DFT in VASP 6.6.1, as the difference of total energies with and without a core hole, corrected on a surface for the hole's periodic images. Each functional takes the same structure, which r²SCAN+rVV10 in our DFT code relaxed, mostly from a learned potential's proposal. Each element's binding energies are tied to one measured line, so the functionals' agreement on their size shows little, and it's their changes between members that test them. The runs have a frozen core, and on our test molecules r²SCAN's 2p shifts of Al, Si, P and S were on average 6 to 7% larger than all-electron PySCF's, by up to 0.6 eV, and some metals' were off by as large a share or more. A small shift whose initial- and final-state parts nearly cancel can be off by a larger one. A member with unlike atoms of an element gives the sort that its note names. Unless the quantity names an element, that atom can be of another element from one member to the next, as the one that binds comes first. Outside metals each face has its own zero, its vacuum level, so a change of binding energy between faces includes that of their potentials, and spectra wouldn't show it as it stands. Members can differ in their site and coverage, and their own records have the known errors."], "members": [{"member": "Al", "note": "1s of C in C4H10AlO3, bonded to 2 H, O and C; its sort is unchecked against measurements", "r²SCAN": 291.58, "HSE06": 291.67, "PBEsol": 291.53}, {"member": "Ga", "note": "1s of C in C4H10GaO3, bonded to 2 H, C and Ga; its sort is unchecked against measurements", "r²SCAN": 289.39, "HSE06": 289.44, "PBEsol": 289.47}], "agreement": {"margin": 0.1, "all methods": {"on_each_member's_sign": {"agree": 2, "disagree": 0}, "on_each_pair's_order": {"agree": 1, "disagree": 0}}, "HSE06 against r²SCAN": {"on_each_member's_sign": {"agree": 2, "disagree": 0}, "on_each_pair's_order": {"agree": 1, "disagree": 0}, "mean_difference": 0.07, "mean_absolute_difference_as_percent_of_the_mean_size": 0.0, "mean_absolute_difference_in_changes_between_members_as_percent_of_their_mean_size": 1.8}, "PBEsol against r²SCAN": {"on_each_member's_sign": {"agree": 2, "disagree": 0}, "on_each_pair's_order": {"agree": 1, "disagree": 0}, "mean_difference": 0.015, "mean_absolute_difference_as_percent_of_the_mean_size": 0.0, "mean_absolute_difference_in_changes_between_members_as_percent_of_their_mean_size": 5.9}}}, {"quantity": "shift from the substrate's own line, of a surface atom that the species has changed, in eV", "methods_and_checks": ["Plane-wave PAW DFT in VASP 6.6.1, as the difference of total energies with and without a core hole, corrected on a surface for the hole's periodic images. Each functional takes the same structure, which r²SCAN+rVV10 in our DFT code relaxed, mostly from a learned potential's proposal. Each element's binding energies are tied to one measured line, so the functionals' agreement on their size shows little, and it's their changes between members that test them. The runs have a frozen core, and on our test molecules r²SCAN's 2p shifts of Al, Si, P and S were on average 6 to 7% larger than all-electron PySCF's, by up to 0.6 eV, and some metals' were off by as large a share or more. A small shift whose initial- and final-state parts nearly cancel can be off by a larger one. A member with unlike atoms of an element gives the sort that its note names. Unless the quantity names an element, that atom can be of another element from one member to the next, as the one that binds comes first. Outside metals each face has its own zero, its vacuum level, so a change of binding energy between faces includes that of their potentials, and spectra wouldn't show it as it stands. Members can differ in their site and coverage, and their own records have the known errors."], "members": [{"member": "Al", "note": "1s of surface O bonded to Si, and to Al of the species; its sort is unchecked against measurements", "r²SCAN": -1.24, "HSE06": -1.28, "PBEsol": -1.21}, {"member": "Ga", "note": "1s of surface O bonded to Si, and to Ga of the species; its sort is unchecked against measurements", "r²SCAN": -1.4, "HSE06": -1.4, "PBEsol": -1.32}], "agreement": {"margin": 0.1, "all methods": {"on_each_member's_sign": {"agree": 2, "disagree": 0}, "on_each_pair's_order": {"agree": 1, "disagree": 0}}, "HSE06 against r²SCAN": {"on_each_member's_sign": {"agree": 2, "disagree": 0}, "on_each_pair's_order": {"agree": 1, "disagree": 0}, "mean_difference": -0.02, "mean_absolute_difference_as_percent_of_the_mean_size": 1.5, "mean_absolute_difference_in_changes_between_members_as_percent_of_their_mean_size": 25.0}, "PBEsol against r²SCAN": {"on_each_member's_sign": {"agree": 2, "disagree": 0}, "on_each_pair's_order": {"agree": 1, "disagree": 0}, "mean_difference": 0.055, "mean_absolute_difference_as_percent_of_the_mean_size": 4.2, "mean_absolute_difference_in_changes_between_members_as_percent_of_their_mean_size": 31.2}}}]}